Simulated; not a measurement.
{"step": "Ni(cyclo[CCHCHCHCH])* → Ni* + cyclo[CCHCHCHCH]*", "face": "NiSi(111)", "about": "Part of a network of reactions for the thermal atomic layer deposition of NiSi on itself. The slab was cut from the crystal at rev-vdW-DF2's lattice (a = 5.156, b = 3.364, c = 5.600 Å), and is 8.2 Å thick, with its lowest 57% of atoms held and Ni and Si outermost. In rev-vdW-DF2 it had the lowest surface energy, by only 1 to 3%, of 39 endings of 9 low-index faces that aren't polar, each in its smallest cell, at chemical potentials midway between those of the film's equilibria with its two neighbouring solids. In rev-vdW-DF2's tests of this slab with Cl, CO and an adatom, a finer k-mesh than the energies' moved an energy of adsorption by up to 0.01 eV (0.8%), a wider cell (where the site was the same) by 0.009 eV (0.7%), and more held layers by 0.03 eV (2.3%), where the percentages are of those energies' mean size.", "method": "Plane-wave PAW DFT in our DFT code. rev-vdW-DF2 made the structures and vibrations, from starts that learned potentials proposed, and r²SCAN+rVV10, optB88-vdW and RPBE are single points on those structures. optB88-vdW is close kin to rev-vdW-DF2, so their agreement shows little, and RPBE has no dispersion, so it binds large fragments too weakly. A star marks what is adsorbed. Each fragment is alone in its cell on a clean face, where a film that grows is crowded and rough. Energies are electronic, with no zero-point energy unless they say so. The slab is Ni42Si48, with its lowest 51 atoms held, in a cell of 1.16 nm² by 25 Å, with a dipole correction. Its k-mesh is 2×2 shifted for structures and 3×3 shifted for energies, which are extrapolated from a Gaussian smearing of 0.2 eV. Each energy had a search for lower electronic states. rev-vdW-DF2's also tested for a magnet, and the other methods have spin only where it found one. Wavenumbers are with the slab held still, so by the reduced mass the stretch of a bond to one of its atoms is too low, by up to about half where that atom is much the lighter. Reactants and products are each at their lowest found, and apart, from runs that aren't among those timed here. Atoms count as bonded within 1.22 times the sum of their covalent radii plus 0.1 Å, and hollows of different stacking aren't told apart.", "search": "The learned potential PET-MAD began 32 scans, and refined the lowest, which it also tried at 24 other places. Another learned potential climbed from 32 copies of the lowest tops. DFT tried 3 of the lowest paths, and a lower one may exist. Moves between sites and conformers are taken to be faster than the step. One calculator jumped between all these structures, which is the likely cause of any warning on its trajectory's energy.", "known_errors": ["Against 15 barriers of small molecules on Ru, Rh, Ir and NiAl, derived from measurements (three are those of functionals that match molecular beams, one of them RPBE), the mean absolute error was 0.41 eV (46% of the mean size) in rev-vdW-DF2, 0.50 (55%) in r²SCAN+rVV10, 0.35 (39%) in optB88-vdW and 0.16 (18%) in RPBE. On average rev-vdW-DF2 put the 7 from the gas 0.56 eV (77%) too low, the 5 splittings on the surface 0.29 eV (31%) too low and the 3 recombinations 0.28 eV (22%) too high. In rev-vdW-DF2, 29 differences between them of over 0.2 eV (0.87 on average) were 58% off, and 86% had the right sign. So rev-vdW-DF2 missed our pass mark (0.2 eV and 25%, with differences under 50% off and 85% right in sign). RPBE met it. Trends between faces are barely tested. No measured case had a halogen, a precursor or a large ligand, or was on Mo or a silicide.", "In all 26 whole reactions that were checked against tabulated enthalpies (of metal halides, carbonyls and RuO₄), all four methods put the way from the gaseous precursor to the film too far uphill, by a mean 1.6 to 1.9 eV a molecule (47% to 57% of the mean size). Their spread doesn't show this error, and how it's shared among the steps is unknown.", "A random 162 steps were searched again on PET-MAD alone, about three times as hard and from another seed. In rev-vdW-DF2 its top was over 0.1 eV lower (about 14% of a typical barrier) in 24, and that much higher in 11. Only 10 of the lower ones were converged saddles that lead to the products, and those were at most 0.5 eV lower.", "As a test of the program alone, VASP made r²SCAN+rVV10 single points on the same structures for 1099 steps of smaller fragments without spin. Its barriers differed from our DFT code's by a mean 0.004 eV (0.6% of their mean size), and by at most 0.03."], "outcome": "The top is a saddle that was converged on DFT's forces, with a negative curvature along its mode. DFT relaxations from its two sides gave the structures before and after it. Those could stop at 0.05 eV/Å, so either may be a shelf and no true minimum. The saddle's mode hardly changes the reacting Ni–C distance, so it's mainly another motion, such as a turn, a slide or an approach to the slab.", "top_above_the_reactants_eV": {"rev-vdW-DF2": 0.93, "r²SCAN+rVV10": 1.13, "optB88-vdW": 0.84, "RPBE": 0.96, "range": "0.29 eV, 30% of their mean size (0.29 eV without RPBE)"}, "reaction_energy_eV": {"rev-vdW-DF2": 0.21, "r²SCAN+rVV10": 0.24, "optB88-vdW": 0.18, "RPBE": 0.15, "range": "0.09 eV, 46% of their mean size (0.06 eV without RPBE)", "signs": "agree"}, "rates": {"about": "By transition-state theory, at kT/h over the highest in free energy of the top and the two sides, with no tunnelling, diffusion or count of equivalent paths. Where two fragments meet, a constant is per site, and is to be multiplied by both coverages. The adsorbate's atoms vibrate harmonically on a rigid slab, with imaginary modes and those under 50 cm⁻¹ raised to that, which understates the entropy of what is loosely bound.", "°C": [200, 300, 400], "forward": {"rev-vdW-DF2_zero_point_change_to_the_top_eV": -0.07, "rev-vdW-DF2_prefactor_over_the_top_at_300_°C_per_s": "8.8e+12", "log10_rate_constant_per_s": {"rev-vdW-DF2": [3.7, 5.4, 6.5], "r²SCAN+rVV10": [1.6, 3.6, 5.0], "optB88-vdW": [4.7, 6.2, 7.2], "RPBE": [3.4, 5.1, 6.3], "range": [3.1, 2.6, 2.2], "range_without_RPBE": [3.1, 2.6, 2.2]}}, "backward": {"rev-vdW-DF2_zero_point_change_to_the_top_eV": -0.05, "rev-vdW-DF2_prefactor_over_the_top_at_300_°C_per_s": "6.9e+12", "log10_rate_constant_per_s": {"rev-vdW-DF2": [5.6, 6.9, 7.9], "r²SCAN+rVV10": [3.8, 5.4, 6.6], "optB88-vdW": [6.3, 7.4, 8.3], "RPBE": [4.7, 6.2, 7.2], "range": [2.5, 2.0, 1.7], "range_without_RPBE": [2.5, 2.0, 1.7]}}}, "in_rev-vdW-DF2": {"apart": {"Ni(cyclo[CCHCHCHCH])*": "Ni to 2 Ni and 3 Si; C to 1 Si", "Ni*": "Ni to 3 Ni and 3 Si", "cyclo[CCHCHCHCH]*": "C to 1 Ni and 1 Si; C to 1 Si"}, "along_the_path": {"before": {"eV_against_the_top_on_the_structures_mesh": -0.47, "parting_Ni1–C9_Å": 2.12, "bonded": "Ni to 1 Ni and 3 Si; C to 1 Si"}, "top": {"eV_against_the_top_on_the_structures_mesh": 0.0, "parting_Ni1–C9_Å": 2.08, "bonded": "Ni to 2 Ni and 3 Si; C to 1 Si"}, "after": {"eV_against_the_top_on_the_structures_mesh": -0.42, "parting_Ni1–C9_Å": 2.93, "bonded": "Ni to 2 Ni and 3 Si; C to 1 Si (×2)"}}, "at_the_top": {"bonds_to_the_slab_Å": {"Ni1–Si(s)": [2.25, 2.28, 2.29], "Ni1–Ni(s)": [2.52, 2.72], "C2–Si(s)": [1.86]}, "own_bonds_Å": {"C2–C3": 1.4, "C3–C5": 1.43, "C5–C7": 1.39, "Ni1–C9": 2.08, "C2–C9": 1.48, "C7–C9": 1.44}, "bader_charge_e": -1.09, "bader_charges_e": {"Ni1": -0.15, "C2": -0.77, "C3": -0.07, "C5": -0.04, "C7": -0.04, "C9": -0.18}, "work_function_eV": {"clean": 4.92, "with_it": 4.7}, "d_band_centre_of_the_bonded_atoms_when_clean_eV": -2.1, "largest_move_of_a_slab_atom_Å": 0.33, "wavenumbers_cm-1": "33i 76 131 174 188 203 222 241 320 533 565 651 734 789 806 830 882 986 1012 1055 1092 1172 1219 1314 1366 1443 2959 3058 3111 3129", "structure_Å": "Ni1 0.00 0.00 0.53; C2 1.33 2.43 1.53; C3 0.75 3.53 2.18; H4 1.04 4.57 2.05; C5 -0.27 3.07 3.07; H6 -0.89 3.71 3.69; C7 -0.31 1.69 3.02; H8 -0.92 1.04 3.65; C9 0.67 1.22 2.07; H10 1.30 0.37 2.38; Ni(s) 1.24 0.84 -1.49; Si(s) -0.86 1.71 -0.65; Si(s) -1.20 -1.82 -0.16; Ni(s) -2.60 0.08 -0.24; Si(s) 2.08 -0.79 0.02; Si(s) 2.29 2.43 -0.06"}}, "run_times": ["a search for a fragment's poses with the learned potential PET-MAD (100 atoms): 807 s on 16 vCPUs (AMD EPYC).", "a search for a step's saddles with the learned potential PET-MAD (100 atoms): 1,860 s on 16 vCPUs (AMD EPYC).", "rev-vdW-DF2 search for a saddle and its ends in our DFT code, with the learned potential PET-MAD choosing the steps (100 atoms): 1,020 s on 16 vCPUs (AMD EPYC).", "rev-vdW-DF2 relaxation of a slab in our DFT code (90 atoms): 40 s on 16 vCPUs (AMD EPYC).", "rev-vdW-DF2 single point on a slab in our DFT code, with a search for lower electronic states, 3 runs (90 to 100 atoms): 27 to 371 s each on 16 vCPUs (AMD EPYC).", "r²SCAN+rVV10 single point on a slab in our DFT code, with a search for lower electronic states, 2 runs (90 to 100 atoms): 126 to 187 s each on 16 vCPUs (AMD EPYC).", "optB88-vdW single point on a slab in our DFT code, with a search for lower electronic states, 2 runs (90 to 100 atoms): 44 to 80 s each on 16 vCPUs (AMD EPYC).", "RPBE single point on a slab in our DFT code, with a search for lower electronic states, 2 runs (90 to 100 atoms): 29 to 67 s each on 16 vCPUs (AMD EPYC).", "searches for saddles and their ends with a learned potential, and not DFT (100 atoms): 12 s on one shared H100.", "rev-vdW-DF2 force constants of an adsorbate by finite differences in our DFT code, 2 runs (100 atoms): 555 to 678 s each on 16 vCPUs (AMD EPYC)."]}